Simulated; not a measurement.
{"formula": "TiVO4", "space_group": "Cm", "property": "surface energy and band edges", "of": {"face": "(0 0 1)", "terminations": ["O, with V at 0.57 Å beneath it as cut", "O, with Ti at 0.74 Å beneath it as cut"]}, "method": {"name": "r²SCAN+U (U = 1.4 eV on Ti and 1 eV on V) on a slab, with HSE06 for the band edges that are marked so", "program": "dft"}, "notes": ["The cut breaks 5.1 Ti–O (1.90 Å) and 5.1 V–O (1.73 Å) bonds per nm², for the two new faces together.", "The slab's two sides differ, so its energy and stress are their means, and any pair of numbers is in the order of the terminations.", "The slab is bare and stoichiometric. A learned potential (PET-OMat) chose its cut and starting positions, from which r²SCAN+U relaxed it, with its middle held.", "The remaining notes are on the crystal's structure and ground state.", "r²SCAN+U can choose the wrong magnetic order, or give one to a crystal that really has none.", "A U can give moments to a compound with one d electron that really has none, as it does the metal SrVO₃, and VO₂, whose ions really pair."], "caution": "Some of these results are doubtful; see the notes after them.", "values": {"mean_surface_energy_J_per_m2": null, "ionisation_energy_eV": null, "electron_affinity_eV": null}, "structure": {"cell": {"a": 10.226, "b": 3.829, "c": 3.694, "beta": 110.49}, "sites": [["Ti", "2a", 0, 0, 0], ["V", "2a", 0.263, 0, 0.7097], ["O", "2a", 0.0526, 0, 0.5463], ["O", "2a", 0.223, 0, 0.214], ["O", "2a", 0.4612, 0, 0.9515], ["O", "2a", 0.8012, 0, 0.7953]], "relaxed_in": "r²SCAN+U (U = 1.4 eV on Ti and 1 eV on V)", "starting_structure": "a calculated one from the Materials Project", "slab": {"atoms": 36, "thickness_A": 20.8, "surface_cell": {"a": 3.83, "b": 5.46, "gamma": 110.5}}}, "ground_state": {"method": "r²SCAN+U", "program": "dft", "energy_above_hull_meV_per_atom": 28, "magnetic_order": "ferromagnetic"}, "notes_on_the_results": {"notes": ["Those differ slightly, which adds to the error of any difference between the runs, and can by itself fail a check.", "The slab, or the cell that it's set against, may not have kept the crystal's state of spins and orbitals, since the slab has under a quarter of that cell's gap. So its figures are unreliable, and none is given as a value.", "In the slab's middle, the orbitals that have a U started from the crystal's own filling. Near its faces they went on from a thinner slab's, which had started from that too. The free atoms were slightly shaken. Some or all of the outer V ions ended in another filling than the crystal's. The outer ions' other fillings weren't searched, and one may lie lower.", "The remaining notes are on the crystal's structure and ground state.", "Another structure of this formula, one from Alexandria in space group C2/m, lies 23 meV per atom below the crystal."], "on_the_method": {"known_error": "None applies, since it gives no value."}}, "run_times": {"this_property": ["The learned potential PET-OMat, first guess at the structure, which DFT may not use (6 atoms): 11 s on 4 vCPUs (AMD EPYC).", "The learned potential PET-OMat, screening and relaxations of candidate slabs, 6 runs (at most 96 atoms): from 35 s (1 face) to 3.5 min (13 faces) on 16 vCPUs, summing to 7.9 min.", "r²SCAN+U single point, 21 runs (spin-polarised): from 11 s (6 atoms, 456 k-points) to 11 min (36 atoms, 225 k-points, cell with vacuum) on 16 vCPUs, summing to 56 min.", "r²SCAN+U single point, 5 runs (6 atoms, spin-polarised): from 22 s (8×8×8 k-mesh) to 32 s (480 k-points) on 4 vCPUs (AMD EPYC), summing to 2.2 min.", "r²SCAN+U single point (36 atoms, 64 k-points, spin-polarised, cell with vacuum): 12 min on 16 vCPUs (AMD EPYC).", "r²SCAN+U single point (36 atoms, 225 k-points, spin-polarised, cell with vacuum): 21 min on 32 vCPUs (AMD EPYC).", "r²SCAN+U relaxation in a fixed cell, 12 runs (spin-polarised): from 23 s (6 atoms, 432 k-points, 6 steps) to 7.9 min (36 atoms, 70 k-points, cell with vacuum, 11 steps) on 16 vCPUs (AMD EPYC), summing to 35 min.", "HSE06 single point with band energies (6 atoms, 108 k-points, bands at 5 k-points, spin-polarised): 19 s on 16 vCPUs (AMD EPYC).", "r²SCAN+U single point with band energies, 2 runs (6 atoms, bands at 1 k-point, spin-polarised): 10 s (108 k-points) and 15 s (256 k-points) on 4 vCPUs (AMD EPYC).", "r²SCAN+U single point with band energies (54 atoms, 24 k-points, bands at 26 k-points, spin-polarised, cell with vacuum): 2.5 min on 16 vCPUs (AMD EPYC).", "HSE06 single point, 2 runs (spin-polarised, cell with vacuum): 26 min (24 atoms, 24 k-points) and 43 min (36 atoms, 10 k-points) on 16 vCPUs (AMD EPYC).", "Together these used 60 vCPU-hours.", "These runs were for 6 cuts of its faces together."]}}